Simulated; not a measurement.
{"formula": "Ti5Nb5Si6", "space_group": "Amm2", "property": "Bader charges", "method": {"name": "r²SCAN, with Bader's analysis of the density", "program": "our DFT code", "known_error": "In our tests on over 100 crystals, our DFT code's and VASP's mean charges of an element differed by 0.01 e in the median, and by about 0.3 e at most, in perchlorates, where our DFT code's match a calculation with all the electrons."}, "notes": ["Sites are numbered by element in the order of the structure's list, and are given only where an element's atoms differ by 0.05 e or more.", "A Bader charge is not an oxidation state: in a salt it's usually smaller, and in an alloy it also counts how the atoms share the space.", "Our own script averages the atoms' charges, and gives any maximum of the density on a bond between two like atoms of a non-metal or metalloid to those atoms.", "Electrons between the atoms, as in an electride, count as an atom's unless the density has a maximum there."], "structure": {"cell": {"a": 5.102, "b": 13.191, "c": 7.395}, "sites": [["Ti", "2a", 0, 0, 0], ["Ti", "8f", 0.2487, 0.1663, 0.2682], ["Nb", "2b", 0.5, 0, 0.5448], ["Nb", "4d", 0, 0.1284, 0.6376], ["Nb", "4e", 0.5, 0.1244, 0.8911], ["Si", "2a", 0, 0, 0.366], ["Si", "2b", 0.5, 0, 0.1688], ["Si", "4d", 0, 0.1963, 0.9644], ["Si", "4e", 0.5, 0.2006, 0.5682]], "relaxed_in": "r²SCAN", "starting_structure": "a calculated one from the Alexandria database"}, "values": {"mean_charges_e": {"Ti": 1.16, "Nb": 0.69, "Si": -1.54}, "charges_of_unlike_sites_e": {"Ti1": 1.26, "Ti2": 1.13, "Si1": -1.55, "Si2": -1.55, "Si3": -1.58, "Si4": -1.49}, "mean_basin_volumes_Å3": {"Ti": 10.3, "Nb": 16.5, "Si": 19.1}}, "ground_state": {"method": "r²SCAN", "program": "our DFT code", "energy_above_hull_meV_per_atom": 70, "magnetic_order": "none"}, "run_times": {"this_property": ["Our DFT code, r²SCAN single point with Bader charges (16 atoms, 360 k-points): 31 s on 16 vCPUs (AMD EPYC)."]}}